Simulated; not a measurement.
{"formula": "InAlTe3", "space_group": "Cc", "property": "point defect", "of": {"defect": "Sn on In's site"}, "method": {"name": "HSE06 supercell at one k-point, with the atoms held where r²SCAN+rVV10 left them after a search in PBEsol, and corrected for its size", "program": "VASP 6.6.1, with our DFT code for the band gap and the permittivities, and pydefect 0.10.1 for the correction"}, "notes": ["Charges from +1 to −1 were calculated, in a supercell of 50 atoms whose images lie 11.8 Å apart. There, at one mean-value k-point, away from Γ, VASP relaxed eleven defect structures with PBEsol, and then, with r²SCAN+rVV10, the best at each charge that the defect held. A relaxation stops, often at its first step in the second functional, once it is predicted to gain under 4 meV more in the first or 8 meV in the second, and that gain is counted. One that runs out of steps may have up to 50 meV left. The size correction (after Kumagai and Oba) uses a static permittivity of 10.4 to 13.3 by axis.", "Only the nearest neighbours are listed, so longer bonds may be left out.", "The remaining notes are on the crystal's structure and ground state.", "The gap in r²SCAN+rVV10 is typically 20 to 30% too narrow, by our tests.", "With spin–orbit coupling a gap in r²SCAN+rVV10 is usually too narrow, so it needn't be nearer the real one than the gap without."], "caution": "Some of these results are doubtful; see the notes after them.", "values": {"host_band_gap_eV": 1.6, "stable_charges": [1, 0, -1], "transition_levels": [{"charges": "+1/0", "above_valence_band_eV": 0.88, "below_conduction_band_eV": 0.73}, {"charges": "0/-1", "above_valence_band_eV": 1.03, "below_conduction_band_eV": 0.57}]}, "structure": {"cell": {"a": 7.405, "b": 13.027, "c": 7.349, "beta": 106.73}, "sites": [["In", "4a", 0, 0.2481, 0], ["Al", "4a", 0.0296, 0.4167, 0.5079], ["Te", "4a", 0.3629, 0.0712, 0.6335], ["Te", "4a", 0.3873, 0.4259, 0.6466], ["Te", "4a", 0.4001, 0.2603, 0.0996]], "relaxed_in": "r²SCAN+rVV10", "starting_structure": "a calculated one, made by putting other elements into a structure from the Materials Project or the Crystallography Open Database and relaxing it with the learned potential PET-OMat"}, "ground_state": {"method": "r²SCAN+rVV10", "program": "our DFT code", "energy_above_hull_meV_per_atom": 0, "magnetic_order": "none"}, "notes_on_the_results": {"notes": ["VASP then ran HSE06 on three of the defect's structures and on the perfect cell, with the atoms held. Those are the states that were stable in r²SCAN or might become so, and the hybrid hasn't tested any other charge. The valence-band top is the perfect cell's highest level, moved by r²SCAN's step from its k-point to the true top, and the gap of 1.6 eV is HSE06's by our DFT code. These values leave out spin–orbit coupling, which narrows the ground state's gap by 0.14 eV.", "As the Fermi level rises through the gap, the defect's charge goes from +1 to 0, then −1. (+1/0) lies 0.88 eV above the valence-band top and 0.73 eV below the conduction-band bottom. (0/−1) lies 1.03 eV above the valence-band top and 0.57 eV below the conduction-band bottom.", "Counting from the valence-band top, the study from r²SCAN+rVV10's energies, in the same gap, has (+1/0) at 0.81 eV; (0/−1) at 1.02 eV.", "At a charge of +1, it has 4 Te at 2.75 to 2.86 Å, where In had 4 Te at 2.74 to 2.85 Å. At a charge of 0, with one unpaired electron and 85% of the atoms' spin on one Sn and four Te, it has 4 Te at 2.83 to 3.00 Å, where In had 4 Te at 2.74 to 2.85 Å. At a charge of −1, it has 4 Te at 2.87 to 3.12 Å, where In had 4 Te at 2.74 to 2.85 Å, and lies 0.7 Å off the site.", "The charge 0 is stable by only 0.08 eV, which is within this method's error, so it may not be stable at all."], "on_the_method": {"known_error": "Twenty donors' levels were 0.13 eV from measured ones on average, but the eight deeper than 0.1 eV were 0.3 off and the worst 1.2."}}, "run_times": {"this_property": ["Our DFT code, r²SCAN single point, 2 runs (10 atoms): 8 s (3×3×3 k-mesh) and 29 s (5×5×5 k-mesh) on 4 vCPUs (Intel Xeon 6975P-C).", "Our DFT code, r²SCAN single point with band energies, 2 runs (10 atoms, 3×3×3 k-mesh): 10 s (bands at 26 k-points) and 93 s (bands at 79 k-points) on 4 vCPUs (AMD EPYC).", "Our DFT code, r²SCAN single point with band energies (10 atoms, 3×3×3 k-mesh, bands at 17 k-points): 6 s on 16 vCPUs (Intel Xeon).", "Our DFT code, HSE06 single point with band energies (10 atoms, 45 k-points, bands at 4 k-points): 2.6 min on 16 vCPUs (AMD EPYC).", "Our DFT code, r²SCAN single point with band energies (10 atoms, 4×4×4 k-mesh, bands at 4 k-points): 19 s on 4 vCPUs (AMD EPYC).", "Our DFT code, r²SCAN DFPT Γ-point phonons, permittivity and Born charges with their ground state (10 atoms, 45 k-points, 5×5×5 k-mesh for the density and further k-points of its own for the field's response): 2.6 min on 16 vCPUs (AMD EPYC).", "pydefect, finite-size charge corrections, 19 runs: 2 to 3 s each on 4 vCPUs (AMD EPYC), summing to 56 s.", "Its runs, timed or not, include those on the perfect crystal, and the semilocal search for the defect's structures."]}}